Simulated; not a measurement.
{"formula": "Cu3Mg(OH)6Cl2", "space_group": "P-3m1", "property": "relaxed structure and ground state", "method": {"name": "r²SCAN0", "program": "dft", "in_general": "The crystal is relaxed with density functional theory in a plane-wave PAW code, using r²SCAN0, a hybrid of r²SCAN with a quarter of exact exchange, with spin. DFT starts from a learned potential's guess (PET-MAD or PET-OMat) where that lies near the starting structure, and from the starting structure too where the guess goes far. A few collinear magnetic orders are tried wherever a moment survives, and the relaxation keeps the starting symmetry unless such an order lowers it. All this is at 0 K, for perfectly ordered crystals, without zero-point energy, spin–orbit coupling, a Hubbard U or long-range dispersion forces. Here r²SCAN relaxes each crystal first and searches its magnetic orders. r²SCAN0 then relaxes it again on a coarser k-mesh, and its energy is corrected to the usual mesh by the change that r²SCAN shows between the two. In HSE06, where we tested it, that leaves an error of about 2 meV per atom in an insulator, and up to 20 in a metal. Where both functionals give a crystal no moments and a gap of over 0.15 eV, and r²SCAN shows that the coarser mesh displaces its structure, that is corrected in the same way."}, "values": {"volume_Å3_per_atom": 10.74, "density_g_per_cm3": 3.33, "formation_energy_eV_per_atom": -1.322, "band_gap_eV": 5.47, "least_direct_gap_eV": 5.5, "magnetic_order": "ferromagnetic", "net_spin_moment_μB_per_formula_unit": 3.0, "largest_atomic_spin_moment_μB": 0.8}, "structure": {"cell": {"a": 6.222, "c": 5.768}, "sites": [["Cu", "3e", 0.5, 0, 0], ["Mg", "1a", 0, 0, 0], ["O", "6i", 0.1762, 0.8238, 0.1546], ["H", "6i", 0.1979, 0.8021, 0.3164], ["Cl", "2d", "1/3", "2/3", 0.6356]], "relaxed_in": "r²SCAN0", "starting_structure": "a measured one from the Crystallography Open Database", "before_relaxation": {"space_group": "P-3m1", "cell": {"a": 6.273, "c": 5.747}, "sites": [["Cu", "3e", 0.5, 0, 0], ["Mg", "1a", 0, 0, 0], ["O", "6i", 0.1759, 0.8241, 0.1558], ["H", "6i", 0.203, 0.797, 0.283], ["Cl", "2d", "1/3", "2/3", 0.6364]]}}, "measured": ["Measured at 293 K: a = 6.273 Å and c = 5.747 Å (Malcherek and Schlüter, Acta Crystallographica B, 2007; COD 2102738). The relaxed volume is 1.3% smaller. In the measured cell, the relaxed fractional coordinates put every atom but H within 0.01 Å of its measured place, and every H within 0.20 Å. A measured place of H is often rough, above all where it was found with X-rays, which hardly see H and put it too near the atom that it is bonded to."], "notes_on_the_results": {"notes": ["Relaxed Cu₃Mg(OH)₆Cl₂: space group P-3m1, 18 atoms in the primitive cell, 10.74 Å³ per atom, 3.33 g/cm³", "Neighbours: Cu has 4 O at 1.96 Å and 2 Cl at 2.76 Å [CuO₄Cl₂ octahedron, uneven bonds, angles 83 to 97°]. Mg has 6 O at 2.10 Å. O has 1 H at 0.96 Å, 2 Cu at 1.96 Å and 1 Mg at 2.10 Å. H has 1 O at 0.96 Å, and faces 1 Cl at 2.35 Å (O–H···Cl 156°). Cl has 3 H at 2.35 Å on other atoms and 3 Cu at 2.76 Å. The shortest Cu–Cu distance is 3.11 Å and Cu–Mg 3.11 Å.", "The strongest bonds, judged by their lengths, form layers, and the shortest contact between those is H–Cl at 2.35 Å. Between atoms other than H it is O–Cl at 3.25 Å.", "DFT ends in this structure both from the starting structure and from a learned potential's guess. Those two relaxations were in r²SCAN, from whose result r²SCAN0 went on.", "Formation energy: −1.322 eV per atom, from fcc Cu (space group Fm-3m), hcp Mg (space group P6_3/mmc), O₂ molecules, H₂ molecules and Cl₂ molecules.", "Magnetism: undecided, since r²SCAN0 can't rank its best parallel and opposed orders. The results here are for the one that is ferromagnetic, with a net moment of 3.00 μB per formula unit (μ₀M = 0.181 T). The moments within atomic spheres, whose radii are about 0.4 of each atom's shortest bond and so grow with it, are Cu 0.80, O 0.05 μB. r²SCAN searched the magnetic orders from eight collinear starts, and its best with opposed spins was then relaxed in r²SCAN0 too. In r²SCAN0 that lies within 0.1 meV per Cu of parallel spins, which is too little to rank them. In r²SCAN itself, the best order with opposed spins lies 0.1 meV per Cu above parallel spins.", "r²SCAN had relaxed the crystal to 10.78 Å³ per atom.", "Band gap (r²SCAN0): 5.47 eV, indirect, from A to M. Both edges belong to the minority spin. The least direct gap within one spin is 5.50 eV, at M. On this structure r²SCAN's gap is 1.31 eV, from Γ to M, and its least direct gap within one spin is 1.48 eV."]}, "run_times": {"this_calculation": ["r²SCAN single point, 9 runs: from 6 s (18 atoms, 36 k-points, spin-polarised) to 32 s (36 atoms, 24 k-points, spin-polarised, light settings) on 4 vCPUs (AMD EPYC), summing to 2.4 min.", "r²SCAN single point, 5 runs (36 atoms, spin-polarised): from 7 s (24 k-points, light settings) to 31 s (144 k-points) on 16 vCPUs, summing to 60 s.", "r²SCAN relaxation, 5 runs (spin-polarised): from 7 s (18 atoms, 180 k-points, 2 steps) to 32 s (36 atoms, 144 k-points, 2 steps) on 16 vCPUs, summing to 83 s.", "r²SCAN0 single point, 3 runs (spin-polarised): from 25 s (18 atoms, 36 k-points) to 40 s (18 atoms, 48 k-points) on 16 vCPUs, summing to 96 s.", "PBEsol+U single point, 4 runs (spin-polarised): from 5 s (18 atoms, 18 k-points) to 10 s (36 atoms, 9 k-points) on 4 vCPUs (AMD EPYC), summing to 30 s.", "PBEsol+U search for the lowest filling of the orbitals, 2 runs (spin-polarised, light settings): 5 s (18 atoms, 18 k-points) and 7 s (36 atoms, 9 k-points) on 4 vCPUs (AMD EPYC).", "r²SCAN0 single point, 2 runs (spin-polarised): 98 s (18 atoms, 36 k-points) and 2.0 min (36 atoms, 18 k-points) on 16 vCPUs (AMD EPYC).", "r²SCAN0 relaxation, 2 runs (spin-polarised, 6 steps): 94 s (18 atoms, 36 k-points) and 97 s (36 atoms, 18 k-points) on 16 vCPUs.", "r²SCAN single point with band energies, 2 runs (18 atoms, 180 k-points, spin-polarised): 8 s (bands at 58 k-points) and 11 s (bands at 9 k-points) on 16 vCPUs.", "Together these used 3.2 vCPU-hours."]}}